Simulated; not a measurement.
{"formula": "SrTiF6", "space_group": "Fm-3m", "property": "band gap", "method": {"name": "HSE06, without phonons or spin–orbit coupling, but for the values that name the coupling", "program": "dft", "known_error": "We have no test on such crystals, and in our tests on other compounds of early transition metals HSE06 was usually wider than the measured gap, mostly an edge of absorption, by 0.4 to 1.0 eV."}, "values": {"band_gap_eV": 7.16, "gap_type": "direct", "valence_top_at": "Γ", "conduction_bottom_at": "Γ", "least_direct_gap_eV": 7.16, "band_gap_with_spin_orbit_eV": 7.13}, "structure": {"cell": {"a": 8.571}, "sites": [["Sr", "4a", 0, 0, 0], ["Ti", "4b", 0.5, 0.5, 0.5], ["F", "24e", 0.2817, 0, 0]], "relaxed_in": "r²SCAN", "starting_structure": "a calculated one, made by putting other elements into a structure from the Materials Project or the Crystallography Open Database and relaxing it with the learned potential PET-OMat"}, "ground_state": {"method": "r²SCAN", "program": "dft", "energy_above_hull_meV_per_atom": 14, "band_gap_eV": 5.49, "magnetic_order": "none"}, "notes_on_the_results": {"notes": ["The gap with spin–orbit coupling is HSE06's, less the 0.03 eV that the coupling takes from the gap in r²SCAN on this structure.", "The remaining notes are on the crystal's structure and ground state.", "The crystal lies 14 meV per atom above another structure of this formula, one built by analogy with a form of BaTiF₆, in space group R-3m."]}, "run_times": {"this_property": ["HSE06 single point with band energies (8 atoms, 3×3×3 k-mesh, bands at 3 k-points): 10 s on 16 vCPUs (AMD EPYC).", "r²SCAN+SOC single point with band energies (8 atoms, 4×4×4 k-mesh, with a search for the band edges over many further k-points): 5 s on 16 vCPUs (AMD EPYC).", "Together these used 4.0 vCPU-minutes.", "Of these, the runs added for a study of the band edges with spin–orbit coupling (methods run: r²SCAN+SOC) used 80 vCPU-seconds.", "A calculation may also rest on runs that weren't added for it."]}}